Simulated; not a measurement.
{"formula": "Sm3Rh", "space_group": "Pnma", "property": "magnetic ground state among collinear orders", "method": {"name": "r²SCAN", "program": "our DFT code", "known_error": "On metals with no moment on V to Ni or in an f shell in our tests, it told rightly whether a magnet has a net moment or is an antiferromagnet in 4 of 7, gave moments to 7 of 18 that have no magnetic order, and made weak magnets' moments several times too large. Its competing phases and elements may have used one too. Put on one zero, their energies agreed within 0.13 meV per atom in nine of ten, but about one magnetic run in fifty ended in another state."}, "notes": ["The moments are spins alone, and a site's is that within a sphere whose radius is about 0.4 of its atom's shortest bond.", "A label such as Sm1 counts that element's sites, in the structure's order.", "The polarisation is averaged over about 0.1 eV.", "Sm is calculated as trivalent, with its 4f electrons held in the core, so their moment and levels are left out. Its PAW file is pslibrary's, regenerated with an added f projector that was set by agreement with VASP."], "caution": "Some of these results are doubtful; see the notes after them.", "values": {"magnetic_order_without_4f_moments": "ferromagnetic", "kind_of_order_is_decided_in_this_method": false, "net_moment_without_4f_moments_μB_per_formula_unit": 0.44, "magnetisation_without_4f_moments_T": 0.045, "site_moments_without_4f_moments_μB": {"Sm1": 0.04, "Sm2": 0.04, "Rh": 0.03}, "spin_polarisation_at_fermi_level_percent_without_4f_moments": 4, "list_of_orders": [{"order": "parallel spins", "energy_meV_per_magnetic_atom": 0}, {"order": "no moments", "energy_meV_per_magnetic_atom": 1.4}]}, "structure": {"cell": {"a": 7.224, "b": 9.826, "c": 6.421}, "sites": [["Sm", "4c", 0.0381, 0.25, 0.1435], ["Sm", "8d", 0.172, 0.0661, 0.6735], ["Rh", "4c", 0.3788, 0.25, 0.9376]], "relaxed_in": "r²SCAN", "starting_structure": "a calculated one from the Materials Project"}, "ground_state": {"method": "r²SCAN", "program": "our DFT code", "energy_above_hull_meV_per_atom": 0}, "notes_on_the_results": {"notes": ["By their coarse meshes of k-points, the list's energies can be several meV off.", "Its only moments lie outside the 4f shells of Sm. The real crystal's order would be set by the 4f moments, which are left out.", "The magnetic order is undecided, since the lowest states are too close to rank with confidence. One of them has no moments, and the values are for another. DFT often gives a metal weak moments, outside its 4f shells, that the real one lacks, so this one's may not be real.", "This is the lowest state found from ten collinear starts. The list's distances and energies, per Sm or Rh atom, are from rougher runs with fewer k-points, on the structure relaxed from parallel spins. With the full k-points, and relaxed only where that promised a gain, the best other state lies 2.7 meV per Sm or Rh atom higher."]}}